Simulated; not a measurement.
{"subject": "Segregation of B in place of Si to the coincidence interface of Pnma NiSi(010) with two sheets of graphene", "series": ["Guests in place of Si at the coincidence interface of Pnma NiSi(010) with two sheets of graphene, in which the guest changes", "B in place of Si at the interfaces of NiSi (MnP type), in which the other material or the faces that meet changes"], "method": "Plane-wave PAW r²SCAN+rVV10, at a cutoff of 480 eV, with no spin–orbit coupling, zero-point energy or entropy. The periodic cell has 214 sites and one guest for every 1.13 nm² of the interface, 7.5 Å from its images. Its size is fixed, and its second interface, whose atoms are held, is 15.1 Å away across the NiSi. The learned potential PET-MAD proposed forms at the interface from 100 starts. r²SCAN+rVV10 relaxed 7 of those forms, mostly the likeliest to be lowest. The perfect crystal, in a cell of 96 sites, was searched likewise. Throughout, the perfect crystal included, the guest replaces one Si atom. It may prefer another sort of site, which isn't compared here. A guest beside a vacancy wasn't tried, and a large one may lie lower there. Nor was it tried on the sites of the C or inside that, where it may lie lower. Relaxations ran to 0.015 eV/Å, looser than the program's default, on 3 k-points with a Gaussian smearing of 0.25 eV. Each energy is a single point on 24 k-points, at a smearing of 0.15 eV, with a search for lower electronic states, extrapolated to no smearing. In those the program solves a few k-points and interpolates to the rest, which isn't its default, and the search's trials take a coarser mesh. The other cells' meshes are about as dense. The other methods are such single points on r²SCAN+rVV10's lowest structures, scaled to their own volume of NiSi: rev-vdW-DF2 (390 eV, lengths × 1.009) and RPBE+D4 (390 eV, lengths × 0.9953). Neighbours are an element's atoms up to 1.25 times as far as its nearest. A segregation energy is a form's energy less that of the guest's lowest form in the perfect crystal, so a negative one means that the interface binds it. Whether the guest would dissolve or precipitate isn't tested.", "known_errors": "In our tests on 6 cases at interfaces, twice the area moved the lowest segregation energy by 0.04 eV on average (8% of the mean size, and at most 0.11 eV), and the change in the work of separation by 0.07 eV on average (8% of the mean size, and at most 0.18 eV). Harder searches on other potentials found a form over 0.05 eV lower, in the bulk or at the interface, in none of 20 random cases, and on the faces in 4 of 20. None of those tests had a compound wire or SiO2. ", "lab_check": "Too few measurements could be compared to pass or fail our segregation energies at interfaces. Against the only one, a loosely measured enthalpy at Al's interface with Al₂O₃, r²SCAN bound the guest too weakly, by 57% of the measured size.", "clean_interface": {"method": "r²SCAN+rVV10", "surface_cells_of_wire_and_partner": [4, 21], "angle_between_their_shortest_lattice_vectors_deg": 12.6, "wire_strain_percent": 0, "partner_principal_strains_percent": [2.4, 1.0], "wire_thickness_A": 15.1, "partner_thickness_A": 6.9, "wire_atoms_in_a_full_layer": 16, "wire_atoms_added_at_the_interface": 2, "wires_outer_layers": [{"atoms": 18, "spacing_from_the_partners_first_layer_A": 3.51}], "pairs_across_the_interface": {"Ni-C": {"shortest_A": 3.1}, "Si-C": {"shortest_A": 3.19}}, "work_of_separation_J_m2": 0.41, "parted_face": "The faces keep the interface's own arrangement or number of atoms, so they aren't both perfect.", "work_of_adhesion_against_a_perfect_face_J_m2": 0.42, "work_of_parting_one_layer_within_the_wire_J_m2": 3.27, "found_by": "learned potentials' searches over translations and the number of the wire's formula units, with the lowest forms relaxed in r²SCAN+rVV10. The orientation and termination were chosen, and the interface was kept sharp."}, "in_the_perfect_crystal": [{"form": "in place of Si", "r²SCAN+rVV10": {"site_without_the_guest": {"neighbours": "6 Ni at a mean 2.33 Å and 4 Si at a mean 2.90 Å", "Voronoi_volume_A3": 12.3}, "guest_to_neighbours_A": {"Ni": [2.07, 2.17, 2.17, 2.25, 2.31, 2.31], "Si": [2.56, 2.56]}, "guest_Voronoi_volume_A3": 10.7, "largest_move_of_the_host_A": 0.21, "guest_Bader_charge_e": -0.16}}], "at_the_interface": [{"form": "in place of Si, 3.6 Å from the plane", "such_places_per_nm2": 0.88, "r²SCAN+rVV10": {"site_without_the_guest": {"neighbours": "6 Ni at a mean 2.29 Å and 7 Si at a mean 2.98 Å", "Voronoi_volume_A3": 11.8}, "guest_off_that_site_A": 0.42, "guest_to_neighbours_A": {"Ni": [1.99, 2.05, 2.07, 2.15, 2.17, 2.2], "Si": [2.37, 2.41]}, "guest_Voronoi_volume_A3": 9.0, "largest_move_of_the_host_A": 1.58, "guest_Bader_charge_e": -0.24, "segregation_energy_eV": -0.78}}, {"form": "in place of Si, 1.8 Å from the plane", "such_places_per_nm2": 0.88, "r²SCAN+rVV10": {"site_without_the_guest": {"neighbours": "5 Ni at a mean 2.29 Å and 2 Si at a mean 2.83 Å", "Voronoi_volume_A3": 15.6}, "guest_off_that_site_A": 0.42, "guest_to_neighbours_A": {"Ni": [1.98, 1.99, 2.06, 2.12, 2.23], "Si": [2.27]}, "guest_Voronoi_volume_A3": 12.1, "largest_move_of_the_host_A": 0.3, "guest_Bader_charge_e": -0.21, "segregation_energy_eV": -0.53}}, {"form": "in place of Si, 2.4 Å from the plane (the roomiest site)", "such_places_per_nm2": 0.88, "r²SCAN+rVV10": {"site_without_the_guest": {"neighbours": "4 Ni at a mean 2.30 Å and 1 Si at a mean 2.54 Å", "Voronoi_volume_A3": 18.9}, "guest_off_that_site_A": 0.66, "guest_to_neighbours_A": {"Ni": [1.95, 2.06, 2.07, 2.07], "Si": [2.19, 2.72]}, "guest_Voronoi_volume_A3": 15.0, "largest_move_of_the_host_A": 0.14, "guest_Bader_charge_e": -0.25, "segregation_energy_eV": -0.53}}, {"form": "in place of Si, 2.4 Å from the plane", "such_places_per_nm2": 0.88, "r²SCAN+rVV10": {"site_without_the_guest": {"neighbours": "4 Ni at a mean 2.29 Å and 1 Si at a mean 2.59 Å", "Voronoi_volume_A3": 18.7}, "guest_off_that_site_A": 0.66, "guest_to_neighbours_A": {"Ni": [1.98, 2.0, 2.02, 2.09], "Si": [2.24, 2.71, 2.78]}, "guest_Voronoi_volume_A3": 15.0, "largest_move_of_the_host_A": 0.11, "guest_Bader_charge_e": -0.17, "segregation_energy_eV": -0.47}}, {"form": "in place of Si, 1.8 Å from the plane", "such_places_per_nm2": 0.88, "r²SCAN+rVV10": {"site_without_the_guest": {"neighbours": "3 Ni at a mean 2.36 Å, 4 Si at a mean 2.60 Å and 7 C at a mean 3.63 Å", "Voronoi_volume_A3": 16.3}, "guest_off_that_site_A": 0.67, "guest_to_neighbours_A": {"Ni": [2.02, 2.04], "Si": [2.08, 2.1, 2.29, 2.36]}, "guest_Voronoi_volume_A3": 12.8, "largest_move_of_the_host_A": 0.47, "guest_Bader_charge_e": -0.97, "segregation_energy_eV": -0.39}}, {"form": "in place of Si, 2.4 Å from the plane", "such_places_per_nm2": 0.88, "r²SCAN+rVV10": {"site_without_the_guest": {"neighbours": "4 Ni at a mean 2.46 Å and 3 Si at a mean 2.59 Å", "Voronoi_volume_A3": 17.1}, "guest_off_that_site_A": 1.31, "guest_to_neighbours_A": {"Ni": [2.0, 2.01, 2.01], "Si": [2.01, 2.17]}, "guest_Voronoi_volume_A3": 13.3, "largest_move_of_the_host_A": 0.29, "guest_Bader_charge_e": -0.77, "segregation_energy_eV": -0.39}}, {"form": "in place of Si, 3.5 Å from the plane (the tightest site)", "such_places_per_nm2": 0.88, "r²SCAN+rVV10": {"site_without_the_guest": {"neighbours": "7 Ni at a mean 2.32 Å and 5 Si at a mean 3.02 Å", "Voronoi_volume_A3": 11.5}, "guest_to_neighbours_A": {"Ni": [2.03, 2.07, 2.09, 2.17, 2.19, 2.21, 2.3], "Si": [2.52, 2.95]}, "guest_Voronoi_volume_A3": 9.4, "largest_move_of_the_host_A": 0.42, "guest_Bader_charge_e": -0.16, "segregation_energy_eV": -0.24}}], "lowest_form": {"segregation_energy_eV": {"r²SCAN+rVV10": -0.78, "rev-vdW-DF2": -0.7, "RPBE+D4": -0.51}, "agreement": "The methods agree on the sign. In r²SCAN+rVV10, rev-vdW-DF2 and RPBE+D4 the interface binds the guest. They span 0.27 eV, or 35% of the largest."}, "structure": {"about": "The lowest form at the interface, relaxed in r²SCAN+rVV10, in Å, from the guest outwards. The interface is normal to z.", "cell": [[5.098, 5.557, 0.0], [-10.196, 11.113, 0.0], [0.399, -1.539, 21.963]], "atoms": "B 0.00 0.00 0.00; Ni -0.35 -1.81 0.75; Ni -1.58 1.30 0.12; Ni 0.89 1.82 0.42; Ni -0.59 0.29 2.05; Ni -1.51 -0.81 -1.33; Ni 1.01 -1.45 -1.31; Si 1.84 0.70 -1.32; Si 1.59 0.06 1.81; Si -0.62 2.58 -1.40; Si 0.07 -0.23 -3.01; Si 2.51 -1.99 0.43; Si -0.67 2.54 2.05; Si -0.65 -3.00 -1.36; Si -2.59 -2.14 0.32; Si -2.84 0.55 2.00; Si -1.71 -1.67 2.60; Si -3.22 0.70 -1.34; Ni -1.61 1.28 -3.02; Ni 3.45 1.29 0.23; Ni 0.95 1.97 -3.04; Ni 0.98 -3.67 0.20; Ni 3.55 -0.82 -1.35; Ni 3.67 -0.61 1.88; Si -2.43 3.43 0.32; Si -2.46 -2.09 -3.00; Ni 1.05 4.06 -1.36; Si 2.60 -2.10 -2.97; Si -0.46 -3.85 2.23; Ni -4.11 1.94 0.36; Ni 1.10 4.04 1.97; Ni 3.48 1.27 -2.99; Ni 0.94 -3.61 -2.99; Ni -1.52 -0.82 -4.67; Ni 1.03 -1.51 -4.67; Si 1.90 0.67 -4.66; Ni -1.50 4.77 -1.34; Si 5.19 -0.23 0.26; Si -2.49 3.48 -2.98; Ni -1.46 4.63 1.92; Si 0.11 5.30 0.35; Si -0.66 2.57 -4.66; Si 1.93 -4.91 -1.36; Ni 3.47 -4.19 0.46; Ni -4.16 1.97 -3.01; Si 4.41 -3.02 -1.27; Si 4.38 -2.78 1.96; Si 1.77 -4.86 2.04; Si -0.65 -3.02 -4.65; Ni -4.97 0.81 2.42; C -0.11 0.05 5.60; Si -3.20 0.69 -4.66; C 1.27 0.49 5.60; C -0.43 -1.36 5.62; C -1.16 1.02 5.59; Ni -4.07 4.07 -1.29; Ni 3.58 -0.84 -4.63; Si 5.17 -0.25 -2.99; Ni -3.98 4.05 1.85; C 2.32 -0.48 5.58; C 0.62 -2.34 5.59; C 1.59 1.90 5.60; C -0.83 2.43 5.57; Si 0.08 5.34 -3.01; C -2.53 0.57 5.58; C -1.81 -1.81 5.62; C 2.00 -1.89 5.57; Ni 1.04 4.06 -4.66; Ni 3.50 -4.29 -2.98; C 0.54 2.87 5.58; Si 0.08 -0.23 -6.34; C -2.86 -0.83 5.60; Si -5.71 2.52 -1.28; Ni 6.13 -1.55 -1.35; Ni 6.14 -1.45 1.86; Ni -1.61 1.28 -6.30; Ni 0.95 1.96 -6.29; C 3.70 -0.04 5.58; Si -5.80 2.77 1.99; C 0.30 -3.75 5.59; C -1.89 3.40 5.54; C -3.58 1.55 5.53; Ni -1.52 4.74 -4.65; C -2.13 -3.22 5.62; C 3.05 -2.87 5.55; Si 1.90 -4.89 -4.64; Ni -1.57 6.83 0.39; Ni 6.03 -3.62 0.42; C -3.26 2.96 5.52; C 0.87 4.28 5.57; C -1.08 -4.19 5.60; Si 4.45 -3.02 -4.63; Si -2.47 -2.10 -6.33; Si -3.19 6.27 -1.26; Si 2.64 -2.10 -6.32; Si -3.15 6.13 1.99; Ni 3.50 1.26 -6.30; Ni 0.95 -3.61 -6.29; Si -5.05 5.36 0.40; C 4.75 -1.01 5.55; Ni -4.07 4.07 -4.64; C 1.35 -4.72 5.56; Ni 3.59 -6.39 -1.29; Ni 3.53 -6.31 1.87; C -1.56 4.81 5.52; C 4.42 -2.42 5.54; C -4.96 1.10 5.51; C 2.72 -4.28 5.53; C -0.19 5.25 5.53; Si -2.48 3.47 -6.33; Ni 6.04 -3.61 -2.96; Ni -1.61 6.84 -2.98; Ni -4.15 1.97 -6.30; Si -5.75 2.55 -4.65; Ni 6.13 -1.51 -4.64; Si -5.01 5.32 -2.96; C -4.32 3.93 5.50; Si 2.60 -7.67 0.38; Ni -1.52 -0.84 -7.98; Si 5.18 -0.25 -6.32; Ni 1.03 -1.50 -7.98; Si 1.92 0.68 -7.99; Si 0.07 5.33 -6.33; C 1.02 -6.13 5.54; Ni 3.50 -4.29 -6.29; C -2.62 5.78 5.51; Si -0.64 2.54 -7.99; C -6.02 2.08 5.50; Si -3.21 6.25 -4.63; C 5.48 -3.39 5.52; C 3.78 -5.25 5.51; Si -0.63 -3.02 -7.99; Si 2.64 -7.65 -2.97; Si -3.19 0.69 -7.99; C -3.99 5.34 5.51; C -5.69 3.49 5.50; Ni 3.59 -6.38 -4.64; Ni 3.58 -0.84 -7.97; C 5.15 -4.80 5.51; Ni 1.02 4.07 -7.98; C 1.00 -0.85 8.93; C -0.38 -1.30 8.94; C 1.32 0.56 8.94; C -1.43 -0.32 8.94; C -1.11 1.09 8.93; C 0.27 1.53 8.94; C 2.08 -7.10 5.51; C 6.85 -2.95 5.51; C 3.45 -6.66 5.51; C 2.05 -1.82 8.92; C -2.29 7.19 5.50; C -0.70 -2.71 8.94; C 2.70 1.00 8.93; Ni -1.53 4.73 -7.98; C -2.81 -0.77 8.94; C -2.16 2.06 8.92; Ni -1.61 6.83 -6.29; C 0.59 2.94 8.94; Ni 6.05 -3.60 -6.29; Si 1.92 -4.88 -7.98; Si 0.10 -0.16 -9.59; C 1.72 -3.24 8.91; Si 4.47 -3.03 -7.99; C 3.42 -1.38 8.92; C 0.35 -3.68 8.92; Si -5.01 5.33 -6.32; C 3.75 0.03 8.93; C -2.08 -3.15 8.94; C -3.13 -2.18 8.94; C -3.53 1.61 8.91; C -3.86 0.20 8.93; C -1.84 3.47 8.91; Ni -1.63 1.28 -9.52; C -0.46 3.91 8.92; Ni 0.92 1.95 -9.51; Ni -4.07 4.07 -7.98; Si -2.45 -2.17 -9.59; Si -5.73 2.54 -7.98; Ni 6.13 -1.50 -7.98; Si 2.66 -2.17 -9.59; Ni 3.47 1.27 -9.52; Ni 0.93 -3.61 -9.51; C 2.78 -4.21 8.90; C 4.48 -2.35 8.91; Si 2.63 -7.65 -6.32; C 0.03 -5.09 8.92; C -5.23 -0.24 8.91; C -4.59 2.59 8.90; C -2.89 4.44 8.89; Si -2.45 3.40 -9.60; C 4.15 -3.76 8.90; Ni -4.18 1.95 -9.53; Si -3.19 6.25 -7.99; C -4.26 4.00 8.89; C 2.45 -5.62 8.90; C 1.08 -6.06 8.90; C 5.85 -1.91 8.90; Ni 3.58 -6.39 -7.97; Si 5.20 -0.17 -9.59; C -5.96 2.14 8.90; C -2.56 5.85 8.89; C -1.19 6.29 8.90; Si 0.09 5.39 -9.59; Ni 3.48 -4.29 -9.52; C 5.20 -4.74 8.89; C 3.51 -6.59 8.90; C 6.90 -2.88 8.90; Ni -1.63 6.84 -9.52; Ni 6.03 -3.60 -9.53; C 4.88 -6.14 8.89; C 6.58 -4.29 8.90; Si -4.98 5.39 -9.60; C 3.18 -8.00 8.90; Si -7.54 3.40 -9.60"}, "run_times": ["r²SCAN+rVV10 stresses of the perfect crystal, for its lattice, in the DFT code (8 atoms): 113 s on 16 vCPUs (AMD EPYC).", "relaxations with the learned potential PET-MAD, which propose the guest's sites, 2 runs (96 to 214 atoms): 62 to 925 s each on 16 vCPUs (AMD EPYC, Intel Xeon).", "r²SCAN+rVV10 relaxation, 12 runs (96 to 214 atoms): 108 to 3,721 s each on 8 vCPUs (AMD EPYC, Intel Xeon).", "r²SCAN+rVV10 single point, with a search for lower electronic states, in the DFT code, 2 runs (96 atoms): 674 to 1,249 s each on 8 vCPUs (AMD EPYC, Intel Xeon).", "rev-vdW-DF2 stresses of the perfect crystal, for its lattice, in the DFT code (8 atoms): 86 s on 16 vCPUs (AMD EPYC).", "rev-vdW-DF2 single point, with a search for lower electronic states, in the DFT code, 2 runs (96 atoms): 220 to 314 s each on 8 vCPUs (AMD EPYC).", "RPBE+D4 stresses of the perfect crystal, for its lattice, in the DFT code (8 atoms): 76 s on 16 vCPUs (AMD EPYC).", "RPBE+D4 single point, with a search for lower electronic states, in the DFT code, 2 runs (96 atoms): 195 to 222 s each on 8 vCPUs (AMD EPYC, Intel Xeon).", "r²SCAN+rVV10 single point, with a search for lower electronic states, in the DFT code (214 atoms): 905 s on 16 vCPUs (AMD EPYC).", "r²SCAN+rVV10 single point, with a search for lower electronic states, in the DFT code, 7 runs (214 atoms): 40 to 50 s each on one H100.", "rev-vdW-DF2 single point, with a search for lower electronic states, in the DFT code (214 atoms): 27 s on one H100.", "rev-vdW-DF2 single point, with a search for lower electronic states, in the DFT code (214 atoms): 20 s on one H200.", "RPBE+D4 single point, with a search for lower electronic states, in the DFT code (214 atoms): 26 s on one H100.", "RPBE+D4 single point, with a search for lower electronic states, in the DFT code (214 atoms): 21 s on one H200."]}